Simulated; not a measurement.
{"formula": "C15H16N5O3", "space_group": "P-1", "property": "band gap", "method": {"name": "HSE06, without phonons or spin–orbit coupling", "program": "dft"}, "notes": ["Coordinates of k are in the reciprocal axes of the conventional cell.", "The remaining notes are on the crystal's structure and ground state.", "r²SCAN+rVV10 can choose the wrong magnetic order, or give one to a crystal that really has none."], "structure": {"cell": {"a": 6.508, "b": 10.251, "c": 10.575, "alpha": 85.89, "beta": 81.06, "gamma": 86.27}, "sites": [["C", "2i", 0.0076, 0.0691, 0.1071], ["C", "2i", 0.0506, 0.1234, 0.4459], ["C", "2i", 0.1462, 0.921, 0.5578], ["C", "2i", 0.1791, 0.9833, 0.9086], ["C", "2i", 0.1851, 0.0524, 0.0167], ["C", "2i", 0.1963, 0.0449, 0.5038], ["C", "2i", 0.1863, 0.443, 0.8623], ["C", "2i", 0.1892, 0.5687, 0.8042], ["C", "2i", 0.2092, 0.3379, 0.7845], ["C", "2i", 0.2333, 0.3625, 0.6525], ["C", "2i", 0.2326, 0.492, 0.6022], ["C", "2i", 0.2575, 0.5217, 0.4619], ["C", "2i", 0.2543, 0.8065, 0.2461], ["C", "2i", 0.2995, 0.573, 0.2056], ["C", "2i", 0.3472, 0.3365, 0.1822], ["H", "2i", 0.0156, 0.1197, 0.1927], ["H", "2i", 0.0889, 0.2206, 0.4058], ["H", "2i", 0.1187, 0.8544, 0.3015], ["H", "2i", 0.1697, 0.4298, 0.9656], ["H", "2i", 0.1759, 0.6532, 0.862], ["H", "2i", 0.2085, 0.238, 0.8259], ["H", "2i", 0.199, 0.306, 0.1609], ["H", "2i", 0.2526, 0.2839, 0.5882], ["H", "2i", 0.2561, 0.7521, 0.6264], ["H", "2i", 0.2386, 0.811, 0.1452], ["H", "2i", 0.3312, 0.0905, 0.0308], ["H", "2i", 0.3505, 0.0789, 0.5048], ["H", "2i", 0.3304, 0.9231, 0.7492], ["H", "2i", 0.3937, 0.8551, 0.2584], ["H", "2i", 0.4201, 0.2566, 0.2357], ["H", "2i", 0.4469, 0.3637, 0.093], ["O", "2i", 0.2922, 0.8469, 0.6154], ["O", "2i", 0.3143, 0.595, 0.0897], ["O", "2i", 0.3564, 0.9709, 0.8221], ["N", "2i", 0.2109, 0.5936, 0.6773], ["N", "2i", 0.2499, 0.647, 0.4207], ["N", "2i", 0.2865, 0.4186, 0.3903], ["N", "2i", 0.2692, 0.6698, 0.2921], ["N", "2i", 0.3122, 0.4476, 0.2624]], "relaxed_in": "r²SCAN+rVV10", "starting_structure": "a measured one from the Crystallography Open Database"}, "values": {"band_gap_eV": 2.24, "gap_type": "indirect, but nearly direct", "valence_top_at": "zone-boundary point k = (0.5, 0, 0)", "conduction_bottom_at": "zone-boundary point k = (0, 0.5, 0)", "least_direct_gap_eV": 2.26, "least_direct_gap_at": "Γ", "sizes_of_the_largest_moments_within_atomic_spheres_μB": {"N": 0.17}}, "ground_state": {"method": "r²SCAN+rVV10", "program": "dft", "energy_above_hull_meV_per_atom": 259, "band_gap_eV": 1.23, "magnetic_order": "antiferromagnetic"}, "notes_on_the_results": {"notes": ["The remaining notes are on the crystal's structure and ground state.", "Its volume ends 8% smaller than in the measured structure from which it began. The calculation leaves out thermal and zero-point expansion."]}, "run_times": {"this_property": ["HSE06 single point with band energies (78 atoms, 12 k-points, bands at 5 k-points, spin-polarised): 2.6 min on 32 vCPUs (Intel Xeon)."]}}